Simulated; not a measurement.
{"formula": "Zr2S", "space_group": "Pnnm", "property": "phonon-limited electrical resistivity", "method": {"name": "Harmonic phonons and their coupling to the electrons by linear response in PBEsol, without spin–orbit coupling, and then the Boltzmann equation, whose result our own script scales to the converged plasma energy", "program": "dft", "known_error": "In our tests on 16 compounds, which were without spin–orbit coupling, it gave 0.45 to 1.6 times the measured resistivities, and typically 0.75 times."}, "notes": ["The mesh of phonons stands for a supercell 12 Å wide. The electrons' smearing of 0.4 eV, with which the phonons were calculated, can hide a weak charge-density wave. For the sums over the Fermi surface, the phonons and their coupling were interpolated onto a much denser mesh.", "The resistivity that is given without an axis is the inverse of the conductivity's mean over directions, the mean free path is a mean too, and the plasma energy a root mean square.", "In our tests on 19 superconductors, which were without spin–orbit coupling, λ in PBEsol missed the value inferred from experiment by a factor of 1.4 on average.", "It's in PBEsol since the DFT code's linear response in r²SCAN, as we've set it up, could have outlasted the time that we give a run."], "caution": "Some of these results are doubtful; see the notes after them.", "structure": {"cell": {"a": 12.366, "b": 15.341, "c": 3.542}, "sites": [["Zr", "4g", 0.0335, 0.1095, 0], ["Zr", "4g", 0.0863, 0.5817, 0], ["Zr", "4g", 0.2981, 0.7043, 0], ["Zr", "4g", 0.3438, 0.475, 0], ["Zr", "4g", 0.3745, 0.9191, 0], ["Zr", "4g", 0.4247, 0.2511, 0], ["S", "4g", 0.0772, 0.2907, 0], ["S", "4g", 0.1808, 0.8483, 0], ["S", "4g", 0.2531, 0.0792, 0]], "relaxed_in": "r²SCAN", "starting_structure": "a calculated one from the Materials Project"}, "values": {"resistivity_300K_microohm_cm": 120, "resistivity_by_axis_300K_microohm_cm": {"a": 170, "b": 140, "c": 80}, "resistivity_rise_300K_percent_per_K": 0.37, "resistivity_77K_microohm_cm": 16, "resistivity_of_8nm_wire_along_best_of_three_axes_300K_microohm_cm": 99, "current_weighted_mean_free_path_300K_nm": 2.7, "drude_lifetime_300K_fs": 11, "electronic_thermal_conductivity_by_wiedemann_franz_300K_W_per_m_K": 6.1, "plasma_energy_eV": 1.9, "plasma_energy_by_axis_eV": {"a": 1.5, "b": 1.7, "c": 2.4}, "root_mean_square_fermi_speed_1e6_m_per_s": 0.2, "states_of_both_spins_at_fermi_level_per_eV_per_atom": 0.6, "electron_phonon_coupling_lambda": 0.39, "transport_electron_phonon_coupling": 0.4, "phonon_energy_below_which_half_of_the_transport_coupling_lies_meV": 19, "phonon_energy_below_which_half_of_the_resistivity_at_77K_lies_meV": 17}, "ground_state": {"method": "r²SCAN", "program": "dft", "energy_above_hull_meV_per_atom": 0, "magnetic_order": "none"}, "notes_on_the_results": {"notes": ["The values aren't for the structure given, but for the one to which it relaxes again in PBEsol, where its volume is 3.5% smaller.", "In μΩ cm, the resistivity is 1207 times the transport coupling, λ_tr, over the square of the plasma energy in eV, times 0.94 for how fully 300 K excites the phonons, and times 0.94 for the rest: the current favours the states that scatter least, and the bands change within kT of the Fermi level. The rise with temperature and the value at 77 K are by Ziman's formula, which at 77 K lay 10 to 80% above the full Boltzmann equation in our tests.", "The mean free path is so short that a real crystal's resistivity would begin to saturate, below the value given. The wire is a square one along c, the best of three directions at right angles, whose walls scatter every electron diffusely. Wires in other directions may differ: in our two tests on cubic metals, they gave up to 7% more in NiAl, and about twice as much in ReO₃.", "The mean free path isn't scaled to the converged plasma energy, and its convergence with the mesh for the Fermi surface wasn't checked. With an eighth of the points on the mesh for the Fermi surface, the resistivity comes out within 1%, and the wire's differs by under 1%. The full mesh's density of states is within 3% of the converged one. The phonons' own mesh wasn't refined. At q = (0, 0.5, 0), q = (0, 0.5, 0.5), q = (0.5, 0, 0), q = (0.5, 0, 0.5), q = (0.5, 0.5, 0) and q = (0.5, 0.5, 0.5) in the reciprocal axes of the cell that is given, where a distortion would double the primitive cell, the phonons are merely interpolated, so an instability there could be missed."]}, "run_times": {"this_property": ["PBEsol single point (36 atoms, 20 k-points): 15 s on 4 vCPUs (AMD EPYC).", "PBEsol single point (36 atoms, 144 k-points): 24 s on 16 vCPUs (AMD EPYC).", "PBEsol relaxation (36 atoms, 72 k-points, 6 steps): 24 s on 16 vCPUs (AMD EPYC).", "PBEsol DFPT electron–phonon coupling with its ground state, Boltzmann resistivity and Eliashberg equations (36 atoms, 108 k-points, 4-point q-mesh, 2,048-point fine k- and q-mesh): 2.1 h on 60 vCPUs (Intel Xeon).", "Together these used 127 vCPU-hours."]}}